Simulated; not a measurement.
{"formula": "CsPbCl3", "space_group": "Pm-3m", "property": "the gap, split-off energies, and Rashba and valley splittings of an insulator", "method": {"name": "a study of the band edges with spin–orbit coupling, starting from the crystal as relaxed in r²SCAN+rVV10", "program": "dft", "settings": {"functional": "r2SCAN"}, "run_in": "r²SCAN with spin–orbit coupling", "as_run": ["The DFT code calculated the crystal again in r²SCAN with spin–orbit coupling, self-consistently and with no atom moved."], "in_general": "The DFT code finds the band edges self-consistently with spin–orbit coupling, on the ground state's structure. A Rashba or other linear coefficient is half the slope at which the spins' branches part, from where time reversal joins them. In r²SCAN, split-off energies lie typically 5% under the measurements in Carrier and Wei (arXiv:cond-mat/0403409). One giant Rashba splitting matches Sakano's photoemission (arXiv:1205.3005). The gaps are too narrow. The DFT code gives the levels and spins. Our own scripts take their differences and slopes, and take the crystal field out of a split-off energy by Hopfield's model."}, "notes": ["The DFT code calculated the crystal again in r²SCAN with spin–orbit coupling, self-consistently and with no atom moved.", "The crystal has an inversion, which with time reversal keeps every level twofold, so no band's spins are split."], "structure": {"cell": {"a": 5.627}, "sites": [["Cs", "1a", 0, 0, 0], ["Pb", "1b", 0.5, 0.5, 0.5], ["Cl", "3c", 0, 0.5, 0.5]], "relaxed_in": "r²SCAN+rVV10", "starting_structure": "a calculated one from the Materials Project"}, "values": {"band_gap_with_spin–orbit_coupling_in_r²SCAN_in_eV": 1.07, "split-off_energy_of_the_valence_edge_in_r²SCAN_in_eV": null, "spin_splitting_at_the_valence_edge_in_r²SCAN_in_meV": 0, "linear_coefficient_of_the_valence_edge's_spin_splitting_in_r²SCAN_in_eV_Å": 0, "share_of_Rashba's_pattern_in_the_valence_edge's_spins_in_r²SCAN_in_%": 0, "share_of_the_valence_edge's_spins_on_one_axis_in_r²SCAN_in_%": null, "overall_share_of_the_valence_edge's_spins_on_one_axis_in_r²SCAN_in_%": null, "split-off_energy_of_the_conduction_edge_in_r²SCAN_in_eV": 1.697, "spin_splitting_at_the_conduction_edge_in_r²SCAN_in_meV": 0, "linear_coefficient_of_the_conduction_edge's_spin_splitting_in_r²SCAN_in_eV_Å": 0, "share_of_Rashba's_pattern_in_the_conduction_edge's_spins_in_r²SCAN_in_%": 0, "share_of_the_conduction_edge's_spins_on_one_axis_in_r²SCAN_in_%": null, "overall_share_of_the_conduction_edge's_spins_on_one_axis_in_r²SCAN_in_%": null, "valley_splitting_of_the_valence_edge_in_r²SCAN_in_meV": 0}, "notes_on_the_results": {"notes": ["Band gap with the coupling: 1.07 eV, direct, at R, against 2.35 eV without it.", "Without the coupling, the conduction edge at R is a threefold level. With it, the edge there is twofold, counting spins, and a fourfold level lies 1.70 eV higher, which is the split-off energy.", "Without the coupling, the valence edge isn't a threefold level that lies clear of the other bands, so it gets no split-off energy."]}, "run_times": {"this_calculation": ["r²SCAN single point, 2 runs (5 atoms): 2 s (54 k-points) and 3 s (256 k-points) on 4 vCPUs (AMD EPYC).", "r²SCAN single point with band energies, 2 runs (5 atoms, 54 k-points): 2 s (bands at 11 k-points) and 7 s (bands at 36 k-points) on 4 vCPUs.", "r²SCAN+SOC single point with band energies (5 atoms, 54 k-points, with a search for the band edges over many further k-points): 10 s on 16 vCPUs (AMD EPYC).", "Together these used 3.6 vCPU-minutes."]}}